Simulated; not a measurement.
{"formula": "PdSb", "space_group": "P6_3/mmc", "property": "surface energy and work function", "of": {"face": "(0 0 0 1)", "termination": "half a plane of Sb, with Pd at 1.41 Å beneath it as cut"}, "method": {"name": "r²SCAN on a slab", "program": "dft", "known_error": "In our r²SCAN tests, work functions were 0.2 eV too low on average and up to 0.7 (37 faces of 16 crystals), and five elements' mean surface energies within 21% of measurement; compounds' are untested."}, "notes": ["The surface stress is rough: in our test on one face of a metal, it went from 0.8 to 1.9 N/m with the mesh and the thickness.", "The cut leaves half of one plane on each side, and a face that ends in a whole plane can have very different values.", "The cut breaks 20.5 Pd–Sb (2.76 Å) and 6.8 Pd–Pd (2.82 Å) bonds per nm², for the two new faces together.", "The slab is bare and stoichiometric. A learned potential (PET-OMat) chose its cut and starting positions, from which r²SCAN relaxed it. A reconstruction may have been missed, and no other thickness was tried.", "The values leave out spin–orbit coupling."], "values": {"surface_energy_J_per_m2": 1.02, "work_function_eV": 4.84, "tensile_surface_stress_averaged_over_directions_N_per_m": 1.8, "outer_atoms_move_out_from_slab_middle_A": {"Sb": -0.14}}, "structure": {"cell": {"a": 4.11, "c": 5.641}, "sites": [["Pd", "2a", 0, 0, 0], ["Sb", "2c", "1/3", "2/3", 0.25]], "relaxed_in": "r²SCAN", "starting_structure": "a measured one from the Crystallography Open Database", "slab": {"atoms": 24, "thickness_A": 16.9, "surface_cell": {"a": 4.11, "b": 7.12, "gamma": 90.0}}}, "ground_state": {"method": "r²SCAN", "program": "dft", "energy_above_hull_meV_per_atom": 0, "magnetic_order": "none"}, "notes_on_the_results": {"notes": ["Another cut of this face gives 1.02 J/m², as the mean of its two sides."]}, "run_times": {"this_property": ["The learned potential PET-OMat, first guess at the structure, which DFT may not use (4 atoms): 10 s on 4 vCPUs (AMD EPYC).", "The learned potential PET-OMat, screening and relaxations of candidate slabs, 3 runs (at most 112 atoms): from 22 s (1 face) to 3.1 min (13 faces) on 16 vCPUs, summing to 4.7 min.", "r²SCAN relaxation in a fixed cell, 5 runs (cell with vacuum): from 7 s (12 atoms, 81 k-points, 4 steps) to 2.2 min (40 atoms, 27 k-points, 7 steps) on 16 vCPUs, summing to 3.9 min.", "r²SCAN single point, 6 runs: from 10 s (8 atoms, 1,344 k-points) to 55 s (40 atoms, 70 k-points, cell with vacuum) on 16 vCPUs (AMD EPYC), summing to 3.0 min.", "r²SCAN single point, 4 runs: from 15 s (4 atoms, 2,352 k-points) to 2.8 min (8 atoms, 1,540 k-points) on 4 vCPUs (Intel Xeon), summing to 5.1 min.", "Together these used 3.4 vCPU-hours.", "These runs were for 5 cuts of its faces together."]}}